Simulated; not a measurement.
{"formula": "CaPd4P2", "space_group": "P4_2/mnm", "property": "Bader charges", "method": {"name": "r²SCAN, with Bader's analysis of the density", "program": "our DFT code", "known_error": "In our tests on over 100 crystals, our DFT code's and VASP's mean charges of an element differed by 0.01 e in the median, and by about 0.3 e at most, in perchlorates, where our DFT code's match a calculation with all the electrons."}, "notes": ["A Bader charge is not an oxidation state: in a salt it's usually smaller, and in an alloy it also counts how the atoms share the space.", "Our own script averages the atoms' charges, and gives any maximum of the density on a bond between two like atoms of a non-metal or metalloid to those atoms.", "Electrons between the atoms, as in an electride, count as an atom's unless the density has a maximum there."], "caution": "The crystal's structure or ground state is in some doubt; see the notes after the results.", "values": {"mean_charges_e": {"Ca": 1.44, "Pd": -0.18, "P": -0.36}, "mean_basin_volumes_Å3": {"Ca": 12.7, "Pd": 16.8, "P": 16.3}}, "structure": {"cell": {"a": 7.776, "c": 3.715}, "sites": [["Ca", "2a", 0, 0, 0], ["Pd", "8i", 0.1781, 0.5743, 0], ["P", "4f", 0.2723, 0.2723, 0]], "relaxed_in": "r²SCAN", "starting_structure": "a calculated one from the Alexandria database"}, "ground_state": {"method": "r²SCAN", "program": "our DFT code", "energy_above_hull_meV_per_atom": 36, "magnetic_order": "none"}, "notes_on_the_results": {"notes": ["The remaining notes are on the crystal's structure and ground state.", "The crystal lies 36 meV per atom above another structure of this formula, one built by analogy with a form of CePt₄P₂, in space group Pnma."]}, "run_times": {"this_property": ["Our DFT code, r²SCAN single point with Bader charges (14 atoms, 400 k-points): 38 s on 4 vCPUs (AMD EPYC)."]}}